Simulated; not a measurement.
{"material": "amorphous La₀.₈Ti₀.₂O₁.₃₇N₀.₁₅ on 4H-SiC", "family": "amorphous insulators on GaN and silicon carbide", "design": {"channel": "4H-SiC", "host": "La", "guest": "Ti", "share": 0.2, "nitrogen": 0.1}, "what": "one periodic stack of partly crystallised La₀.₈Ti₀.₂O₁.₃₇N₀.₁₅ and 4H-SiC(0001), with two interfaces", "formula": "La28Ti7C120H24N6O59Si120", "method": "Quenched from the melt with the learned potential PET-MAD, and partly relaxed in r²SCAN with the channel's inner planes held. The barriers use this stack's line-up, HSE06 edges for the channel, and dielectric-dependent PBE0 edges for the vibrating glass. The channel is two mirrored halves, whose backs are capped with hydrogen and face each other across a gap.", "check_against_measurements": {"summary": "Barriers for holes were compared with 18 photoemission values from three groups, mostly of simple oxides on GaN. A change of insulator within one group's values was 0.63 eV off, against 1.03 eV for predicting no change, but among the metal oxides alone it was hardly better than predicting no change. Barriers for electrons failed the same check (1.6 eV off, no better than no change), and oxynitrides, the interface's own dipole and the other properties are unchecked.", "properties": {"barrier for holes": {"bar": "missed, with an error in a change of 0.63 eV, where 0.5 was allowed and predicting no change gives 1.03", "least_change_taken_as_resolved": "0.65 eV"}}, "failed": {"barrier for electrons": "an error in a change of 1.63 eV, against a bar of 0.50 and 1.60 for predicting no change"}}, "known_limit": "Against 12 measured cases on GaN and SiC, ten of this method's conduction edges were within about 0.8 eV, as often high as low. MgO's was about 3 eV too low, and that of an oxide of Al and Ti 1.5 eV too high. So a change in the barrier for electrons between insulators was no better than predicting none.", "caveats": ["By our own rule, a cell is partly crystallised if its cations' strongest Bragg peak is over half a perfect crystal's. Glassy ones have 0.15 to 0.4 of it, and some lie between.", "The hybrid's gaps of these glasses can miss those of real films by about 2 eV either way. Silica's is 9.9 eV against a measured 8.9 (Afanas'ev and Stesmans, 2000), and MgO's barriers on GaN are 2.3 eV for holes and 0.1 for electrons, against a measured 1.2 and 2.8 (Supardan and colleagues, 2019)."], "quench_ps": 13.8, "partly_crystallised": true, "strongest_bragg_peak_of_the_cations": 0.524, "barriers_ev": {"electrons": -0.044, "holes": 1.289}, "r2scan_gap_at_one_k_point_ev": 1.543, "largest_force_left_ev_angstrom": 0.204, "structure_from_learned_potential": {"lattice_angstrom": [[9.228, 5.328, 0.0], [-9.228, 5.328, 0.0], [0.0, 0.0, 46.433]], "sites_fractional": [["Si", 0.0013, 0.5032, 0.5908], ["Si", 0.1608, 0.8305, 0.5846], ["Si", 0.001, 0.9991, 0.5896], ["Si", 0.1653, 0.3364, 0.5906], ["Si", 0.3333, 0.6783, 0.5896], ["Si", 0.3285, 0.1674, 0.5909], ["Si", 0.4996, 0.5051, 0.5921], ["Si", 0.6667, 0.8338, 0.5908], ["Si", 0.4977, 0.0042, 0.5936], ["Si", 0.6682, 0.3356, 0.5914], ["Si", 0.8294, 0.6677, 0.5915], ["Si", 0.8323, 0.168, 0.5916], ["C", 0.164, 0.6657, 0.5749], ["C", 0.3308, 0.0015, 0.5768], ["C", 0.1656, 0.1695, 0.5764], ["C", 0.3333, 0.5057, 0.5778], ["C", 0.5027, 0.8402, 0.5771], ["C", 0.4986, 0.3354, 0.5783], ["C", 0.6648, 0.6671, 0.5768], ["C", 0.8336, 0.0015, 0.5773], ["C", 0.6655, 0.1682, 0.5777], ["C", 0.8336, 0.503, 0.5775], ["C", 0.9938, 0.8308, 0.5754], ["C", 0.9984, 0.3349, 0.5771], ["Si", 0.1661, 0.6661, 0.535], ["Si", 0.3333, 0.0004, 0.536], ["Si", 0.1666, 0.1674, 0.536], ["Si", 0.3337, 0.5011, 0.5366], ["Si", 0.5011, 0.8351, 0.5365], ["Si", 0.4998, 0.3338, 0.5368], ["Si", 0.666, 0.6664, 0.5363], ["Si", 0.8331, 0.0005, 0.5365], ["Si", 0.6663, 0.1666, 0.5368], ["Si", 0.8332, 0.5004, 0.5365], ["Si", 0.9985, 0.8324, 0.5352], ["Si", 0.9994, 0.3333, 0.5364], ["C", 0.1667, 0.5, 0.5225], ["C", 0.3333, 0.8333, 0.5225], ["C", 0.1667, 1.0, 0.5225], ["C", 0.3333, 0.3333, 0.5225], ["C", 0.5, 0.6667, 0.5225], ["C", 0.5, 0.1667, 0.5225], ["C", 0.6667, 0.5, 0.5225], ["C", 0.8333, 0.8333, 0.5225], ["C", 0.6667, 1.0, 0.5225], ["C", 0.8333, 0.3333, 0.5225], ["C", 0.0, 0.6667, 0.5225], ["C", 0.0, 0.1667, 0.5225], ["Si", 0.1667, 0.5, 0.4817], ["Si", 0.3333, 0.8333, 0.4817], ["Si", 0.1667, 1.0, 0.4817], ["Si", 0.3333, 0.3333, 0.4817], ["Si", 0.5, 0.6667, 0.4817], ["Si", 0.5, 0.1667, 0.4817], ["Si", 0.6667, 0.5, 0.4817], ["Si", 0.8333, 0.8333, 0.4817], ["Si", 0.6667, 1.0, 0.4817], ["Si", 0.8333, 0.3333, 0.4817], ["Si", 0.0, 0.6667, 0.4817], ["Si", 0.0, 0.1667, 0.4817], ["C", 0.1667, 0.6667, 0.4682], ["C", 0.3333, 0.0, 0.4682], ["C", 0.1667, 0.1667, 0.4682], ["C", 0.3333, 0.5, 0.4682], ["C", 0.5, 0.8333, 0.4682], ["C", 0.5, 0.3333, 0.4682], ["C", 0.6667, 0.6667, 0.4682], ["C", 0.8333, 0.0, 0.4682], ["C", 0.6667, 0.1667, 0.4682], ["C", 0.8333, 0.5, 0.4682], ["C", 0.0, 0.8333, 0.4682], ["C", 0.0, 0.3333, 0.4682], ["Si", 0.1667, 0.6667, 0.4275], ["Si", 0.3333, 0.0, 0.4275], ["Si", 0.1667, 0.1667, 0.4275], ["Si", 0.3333, 0.5, 0.4275], ["Si", 0.5, 0.8333, 0.4275], ["Si", 0.5, 0.3333, 0.4275], ["Si", 0.6667, 0.6667, 0.4275], ["Si", 0.8333, 0.0, 0.4275], ["Si", 0.6667, 0.1667, 0.4275], ["Si", 0.8333, 0.5, 0.4275], ["Si", 0.0, 0.8333, 0.4275], ["Si", 0.0, 0.3333, 0.4275], ["C", 1.0, 0.5, 0.4141], ["C", 0.1667, 0.8333, 0.4141], ["C", 0.0, 0.0, 0.4141], ["C", 0.1667, 0.3333, 0.4141], ["C", 0.3333, 0.6667, 0.4141], ["C", 0.3333, 0.1667, 0.4141], ["C", 0.5, 0.5, 0.4141], ["C", 0.6667, 0.8333, 0.4141], ["C", 0.5, 1.0, 0.4141], ["C", 0.6667, 0.3333, 0.4141], ["C", 0.8333, 0.6667, 0.4141], ["C", 0.8333, 0.1667, 0.4141], ["Si", 1.0, 0.5, 0.3733], ["Si", 0.1667, 0.8333, 0.3733], ["Si", 0.0, 0.0, 0.3733], ["Si", 0.1667, 0.3333, 0.3733], ["Si", 0.3333, 0.6667, 0.3733], ["Si", 0.3333, 0.1667, 0.3733], ["Si", 0.5, 0.5, 0.3733], ["Si", 0.6667, 0.8333, 0.3733], ["Si", 0.5, 1.0, 0.3733], ["Si", 0.6667, 0.3333, 0.3733], ["Si", 0.8333, 0.6667, 0.3733], ["Si", 0.8333, 0.1667, 0.3733], ["C", 0.1667, 0.6667, 0.3597], ["C", 0.3333, 0.0, 0.3597], ["C", 0.1667, 0.1667, 0.3597], ["C", 0.3333, 0.5, 0.3597], ["C", 0.5, 0.8333, 0.3597], ["C", 0.5, 0.3333, 0.3597], ["C", 0.6667, 0.6667, 0.3597], ["C", 0.8333, 0.0, 0.3597], ["C", 0.6667, 0.1667, 0.3597], ["C", 0.8333, 0.5, 0.3597], ["C", 0.0, 0.8333, 0.3597], ["C", 0.0, 0.3333, 0.3597], ["H", 0.1667, 0.6667, 0.3367], ["H", 0.3333, 0.0, 0.3367], ["H", 0.1667, 0.1667, 0.3367], ["H", 0.3333, 0.5, 0.3367], ["H", 0.5, 0.8333, 0.3367], ["H", 0.5, 0.3333, 0.3367], ["H", 0.6667, 0.6667, 0.3367], ["H", 0.8333, 0.0, 0.3367], ["H", 0.6667, 0.1667, 0.3367], ["H", 0.8333, 0.5, 0.3367], ["H", 0.0, 0.8333, 0.3367], ["H", 0.0, 0.3333, 0.3367], ["Si", 0.0004, 0.5002, 0.9989], ["Si", 0.1729, 0.8376, 0.0019], ["Si", 0.9993, 0.9969, 0.9994], ["Si", 0.1684, 0.3359, 0.9999], ["Si", 0.3284, 0.6623, 0.0004], ["Si", 0.3333, 0.1686, 0.9997], ["Si", 0.4966, 0.4995, 0.0015], ["Si", 0.667, 0.8304, 0.9984], ["Si", 0.5043, 0.0066, 0.0006], ["Si", 0.6679, 0.3352, 0.0008], ["Si", 0.8348, 0.6655, 0.9991], ["Si", 0.8352, 0.1646, 0.999], ["C", 0.1653, 0.6657, 0.0137], ["C", 0.3381, 0.0058, 0.0141], ["C", 0.1661, 0.1668, 0.0127], ["C", 0.3314, 0.5002, 0.0146], ["C", 0.4989, 0.8334, 0.0118], ["C", 0.4993, 0.3328, 0.0138], ["C", 0.668, 0.6661, 0.0131], ["C", 0.8329, 0.9976, 0.0127], ["C", 0.6709, 0.169, 0.0136], ["C", 0.8353, 0.5008, 0.0133], ["C", 0.0009, 0.8325, 0.0133], ["C", 0.0005, 0.3335, 0.0127], ["Si", 0.166, 0.6659, 0.0544], ["Si", 0.3346, 0.0016, 0.0546], ["Si", 0.1666, 0.1667, 0.0539], ["Si", 0.3326, 0.5, 0.0547], ["Si", 0.4999, 0.8333, 0.0536], ["Si", 0.4997, 0.3328, 0.0544], ["Si", 0.6674, 0.667, 0.054], ["Si", 0.8332, 0.9994, 0.0537], ["Si", 0.6677, 0.1671, 0.0543], ["Si", 0.834, 0.5004, 0.0541], ["Si", 0.9995, 0.8329, 0.0541], ["Si", 0.9999, 0.3334, 0.0538], ["C", 0.1667, 0.5, 0.0677], ["C", 0.3333, 0.8333, 0.0677], ["C", 0.1667, 1.0, 0.0677], ["C", 0.3333, 0.3333, 0.0677], ["C", 0.5, 0.6667, 0.0677], ["C", 0.5, 0.1667, 0.0677], ["C", 0.6667, 0.5, 0.0677], ["C", 0.8333, 0.8333, 0.0677], ["C", 0.6667, 1.0, 0.0677], ["C", 0.8333, 0.3333, 0.0677], ["C", 0.0, 0.6667, 0.0677], ["C", 0.0, 0.1667, 0.0677], ["Si", 0.1667, 0.5, 0.1085], ["Si", 0.3333, 0.8333, 0.1085], ["Si", 0.1667, 1.0, 0.1085], ["Si", 0.3333, 0.3333, 0.1085], ["Si", 0.5, 0.6667, 0.1085], ["Si", 0.5, 0.1667, 0.1085], ["Si", 0.6667, 0.5, 0.1085], ["Si", 0.8333, 0.8333, 0.1085], ["Si", 0.6667, 1.0, 0.1085], ["Si", 0.8333, 0.3333, 0.1085], ["Si", 0.0, 0.6667, 0.1085], ["Si", 0.0, 0.1667, 0.1085], ["C", 0.1667, 0.6667, 0.122], ["C", 0.3333, 0.0, 0.122], ["C", 0.1667, 0.1667, 0.122], ["C", 0.3333, 0.5, 0.122], ["C", 0.5, 0.8333, 0.122], ["C", 0.5, 0.3333, 0.122], ["C", 0.6667, 0.6667, 0.122], ["C", 0.8333, 0.0, 0.122], ["C", 0.6667, 0.1667, 0.122], ["C", 0.8333, 0.5, 0.122], ["C", 0.0, 0.8333, 0.122], ["C", 0.0, 0.3333, 0.122], ["Si", 0.1667, 0.6667, 0.1627], ["Si", 0.3333, 0.0, 0.1627], ["Si", 0.1667, 0.1667, 0.1627], ["Si", 0.3333, 0.5, 0.1627], ["Si", 0.5, 0.8333, 0.1627], ["Si", 0.5, 0.3333, 0.1627], ["Si", 0.6667, 0.6667, 0.1627], ["Si", 0.8333, 0.0, 0.1627], ["Si", 0.6667, 0.1667, 0.1627], ["Si", 0.8333, 0.5, 0.1627], ["Si", 0.0, 0.8333, 0.1627], ["Si", 0.0, 0.3333, 0.1627], ["C", 1.0, 0.5, 0.1761], ["C", 0.1667, 0.8333, 0.1761], ["C", 0.0, 0.0, 0.1761], ["C", 0.1667, 0.3333, 0.1761], ["C", 0.3333, 0.6667, 0.1761], ["C", 0.3333, 0.1667, 0.1761], ["C", 0.5, 0.5, 0.1761], ["C", 0.6667, 0.8333, 0.1761], ["C", 0.5, 1.0, 0.1761], ["C", 0.6667, 0.3333, 0.1761], ["C", 0.8333, 0.6667, 0.1761], ["C", 0.8333, 0.1667, 0.1761], ["Si", 1.0, 0.5, 0.2169], ["Si", 0.1667, 0.8333, 0.2169], ["Si", 0.0, 0.0, 0.2169], ["Si", 0.1667, 0.3333, 0.2169], ["Si", 0.3333, 0.6667, 0.2169], ["Si", 0.3333, 0.1667, 0.2169], ["Si", 0.5, 0.5, 0.2169], ["Si", 0.6667, 0.8333, 0.2169], ["Si", 0.5, 1.0, 0.2169], ["Si", 0.6667, 0.3333, 0.2169], ["Si", 0.8333, 0.6667, 0.2169], ["Si", 0.8333, 0.1667, 0.2169], ["C", 0.1667, 0.6667, 0.2305], ["C", 0.3333, 0.0, 0.2305], ["C", 0.1667, 0.1667, 0.2305], ["C", 0.3333, 0.5, 0.2305], ["C", 0.5, 0.8333, 0.2305], ["C", 0.5, 0.3333, 0.2305], ["C", 0.6667, 0.6667, 0.2305], ["C", 0.8333, 0.0, 0.2305], ["C", 0.6667, 0.1667, 0.2305], ["C", 0.8333, 0.5, 0.2305], ["C", 0.0, 0.8333, 0.2305], ["C", 0.0, 0.3333, 0.2305], ["H", 0.1667, 0.6667, 0.2535], ["H", 0.3333, 0.0, 0.2535], ["H", 0.1667, 0.1667, 0.2535], ["H", 0.3333, 0.5, 0.2535], ["H", 0.5, 0.8333, 0.2535], ["H", 0.5, 0.3333, 0.2535], ["H", 0.6667, 0.6667, 0.2535], ["H", 0.8333, 0.0, 0.2535], ["H", 0.6667, 0.1667, 0.2535], ["H", 0.8333, 0.5, 0.2535], ["H", 0.0, 0.8333, 0.2535], ["H", 0.0, 0.3333, 0.2535], ["O", 0.908, 0.9122, 0.7876], ["O", 0.837, 0.8697, 0.676], ["La", 0.1283, 0.668, 0.725], ["N", 0.5616, 0.2671, 0.9145], ["La", 0.5737, 0.0985, 0.7983], ["O", 0.3106, 0.6603, 0.8508], ["O", 0.8375, 0.6581, 0.9634], ["O", 0.9843, 0.8436, 0.8952], ["O", 0.2992, 0.8462, 0.6937], ["O", 0.6786, 0.3437, 0.6265], ["N", 0.0667, 0.4402, 0.8126], ["O", 0.0595, 0.203, 0.8521], ["O", 0.2765, 0.0905, 0.8586], ["O", 0.1269, 0.4887, 0.6957], ["La", 0.86, 0.3778, 0.6605], ["N", 0.6974, 0.5493, 0.6817], ["O", 0.5396, 0.7143, 0.6781], ["O", 0.4013, 0.3954, 0.8468], ["La", 0.306, 0.5479, 0.6566], ["O", 0.8241, 0.6776, 0.6267], ["La", 0.495, 0.3243, 0.6587], ["O", 0.2993, 0.3436, 0.682], ["N", 0.7367, 0.0085, 0.8146], ["La", 0.6399, 0.978, 0.6592], ["O", 0.016, 0.9858, 0.6238], ["O", 0.1961, 0.8531, 0.9675], ["La", 0.0524, 0.1416, 0.6585], ["O", 0.1651, 0.03, 0.6847], ["O", 0.724, 0.9536, 0.7303], ["O", 0.5647, 0.0882, 0.8521], ["Ti", 0.4464, 0.1223, 0.9387], ["La", 0.7561, 0.1896, 0.7278], ["O", 0.3821, 0.5531, 0.9135], ["O", 0.4798, 0.4924, 0.9671], ["Ti", 0.7427, 0.8449, 0.809], ["O", 0.8618, 0.1818, 0.6831], ["La", 0.494, 0.8302, 0.9353], ["O", 0.3213, 0.7042, 0.6237], ["O", 0.0041, 0.9938, 0.9641], ["O", 0.7681, 0.702, 0.7359], ["La", 0.9827, 0.196, 0.7939], ["La", 0.6046, 0.318, 0.863], ["O", 0.5029, 0.5138, 0.6277], ["La", 0.5575, 0.7291, 0.7274], ["La", 0.1289, 0.903, 0.7938], ["O", 0.5112, 0.4385, 0.7389], ["La", 0.8845, 0.4833, 0.7929], ["O", 0.3415, 0.9621, 0.916], ["O", 0.5623, 0.8655, 0.8872], ["O", 0.7082, 0.5787, 0.8817], ["O", 0.5156, 0.0263, 0.9646], ["La", 0.9481, 0.946, 0.7244], ["O", 0.0136, 0.5122, 0.6257], ["La", 0.2826, 0.6551, 0.7984], ["O", 0.0753, 0.328, 0.9141], ["Ti", 0.2354, 0.2163, 0.8425], ["N", 0.4823, 0.0071, 0.6299], ["Ti", 0.7175, 0.7074, 0.6568], ["Ti", 0.704, 0.5221, 0.7207], ["O", 0.0027, 0.5014, 0.9629], ["O", 0.5944, 0.2138, 0.6917], ["O", 0.7708, 0.8238, 0.8493], ["O", 0.67, 0.8271, 0.626], ["O", 0.3296, 0.1684, 0.963], ["O", 0.3296, 0.8949, 0.8127], ["O", 0.1551, 0.6077, 0.911], ["La", 0.2425, 0.9156, 0.6465], ["O", 0.0348, 0.1896, 0.7437], ["O", 0.3105, 0.6142, 0.7471], ["O", 0.1668, 0.3379, 0.6257], ["O", 0.099, 0.6836, 0.7757], ["O", 0.3121, 0.6451, 0.9647], ["La", 0.0809, 0.4433, 0.8635], ["O", 0.9666, 0.6974, 0.8385], ["La", 0.8293, 0.312, 0.932], ["Ti", 0.8719, 0.7374, 0.8657], ["O", 0.1754, 0.3425, 0.9642], ["O", 0.8341, 0.1678, 0.6269], ["O", 0.8309, 0.3082, 0.8782], ["O", 0.8469, 0.4766, 0.7307], ["La", 0.5054, 0.6422, 0.8649], ["O", 0.3165, 0.1567, 0.626], ["O", 0.6656, 0.3377, 0.9655], ["O", 0.6593, 0.8217, 0.9633], ["N", 0.6272, 0.3512, 0.8104], ["La", 0.1252, 0.1526, 0.932], ["O", 0.5589, 0.6756, 0.8033], ["O", 0.2337, 0.1982, 0.8031], ["O", 0.8371, 0.1625, 0.9637], ["La", 0.3611, 0.065, 0.7171], ["La", 0.7632, 0.0593, 0.8639], ["La", 0.4821, 0.4201, 0.792], ["O", 0.5166, 0.0641, 0.7504], ["La", 0.6264, 0.5092, 0.9345], ["O", 0.147, 0.9292, 0.7452], ["Ti", 0.2135, 0.5013, 0.9333], ["La", 0.0542, 0.7389, 0.9331], ["O", 0.8119, 0.2534, 0.7767], ["La", 0.2321, 0.3813, 0.7251], ["La", 0.3425, 0.9015, 0.8648]]}, "structure_after_r2scan": {"lattice_angstrom": [[9.228, 5.328, 0.0], [-9.228, 5.328, 0.0], [0.0, 0.0, 46.433]], "sites_fractional": [["Si", 0.9993, 0.5012, 0.5911], ["Si", 0.1622, 0.8313, 0.5798], ["Si", 0.0006, 0.9992, 0.5895], ["Si", 0.163, 0.3334, 0.5908], ["Si", 0.3344, 0.677, 0.5897], ["Si", 0.3276, 0.1668, 0.5905], ["Si", 0.499, 0.502, 0.5922], ["Si", 0.6678, 0.8323, 0.5908], ["Si", 0.5004, 0.0029, 0.5931], ["Si", 0.6682, 0.334, 0.5914], ["Si", 0.8277, 0.6642, 0.5917], ["Si", 0.8315, 0.1662, 0.5913], ["C", 0.164, 0.6652, 0.5752], ["C", 0.3314, 0.0002, 0.5768], ["C", 0.1649, 0.1683, 0.5762], ["C", 0.332, 0.5035, 0.5782], ["C", 0.5032, 0.8382, 0.5771], ["C", 0.4986, 0.3335, 0.5782], ["C", 0.6645, 0.6653, 0.577], ["C", 0.8335, 0.0003, 0.5771], ["C", 0.6654, 0.1672, 0.5774], ["C", 0.8331, 0.5016, 0.5775], ["C", 0.9942, 0.8297, 0.5758], ["C", 0.9978, 0.334, 0.5772], ["Si", 0.1658, 0.665, 0.5346], ["Si", 0.3343, 0.0008, 0.5353], ["Si", 0.1663, 0.1678, 0.536], ["Si", 0.3338, 0.5008, 0.5369], ["Si", 0.5017, 0.8347, 0.5365], ["Si", 0.4999, 0.3339, 0.5369], ["Si", 0.6657, 0.6656, 0.5365], ["Si", 0.8332, 0.0006, 0.5365], ["Si", 0.6666, 0.1663, 0.5368], ["Si", 0.8327, 0.4997, 0.5367], ["Si", 0.9976, 0.832, 0.5348], ["Si", 0.9989, 0.3329, 0.5365], ["C", 0.1667, 0.5, 0.5225], ["C", 0.3333, 0.8333, 0.5225], ["C", 0.1667, 1.0, 0.5225], ["C", 0.3333, 0.3333, 0.5225], ["C", 0.5, 0.6667, 0.5225], ["C", 0.5, 0.1667, 0.5225], ["C", 0.6667, 0.5, 0.5225], ["C", 0.8333, 0.8333, 0.5225], ["C", 0.6667, 1.0, 0.5225], ["C", 0.8333, 0.3333, 0.5225], ["C", 0.0, 0.6667, 0.5225], ["C", 0.0, 0.1667, 0.5225], ["Si", 0.1667, 0.5, 0.4817], ["Si", 0.3333, 0.8333, 0.4817], ["Si", 0.1667, 1.0, 0.4817], ["Si", 0.3333, 0.3333, 0.4817], ["Si", 0.5, 0.6667, 0.4817], ["Si", 0.5, 0.1667, 0.4817], ["Si", 0.6667, 0.5, 0.4817], ["Si", 0.8333, 0.8333, 0.4817], ["Si", 0.6667, 1.0, 0.4817], ["Si", 0.8333, 0.3333, 0.4817], ["Si", 0.0, 0.6667, 0.4817], ["Si", 0.0, 0.1667, 0.4817], ["C", 0.1667, 0.6667, 0.4682], ["C", 0.3333, 0.0, 0.4682], ["C", 0.1667, 0.1667, 0.4682], ["C", 0.3333, 0.5, 0.4682], ["C", 0.5, 0.8333, 0.4682], ["C", 0.5, 0.3333, 0.4682], ["C", 0.6667, 0.6667, 0.4682], ["C", 0.8333, 0.0, 0.4682], ["C", 0.6667, 0.1667, 0.4682], ["C", 0.8333, 0.5, 0.4682], ["C", 0.0, 0.8333, 0.4682], ["C", 0.0, 0.3333, 0.4682], ["Si", 0.1667, 0.6667, 0.4275], ["Si", 0.3333, 0.0, 0.4275], ["Si", 0.1667, 0.1667, 0.4275], ["Si", 0.3333, 0.5, 0.4275], ["Si", 0.5, 0.8333, 0.4275], ["Si", 0.5, 0.3333, 0.4275], ["Si", 0.6667, 0.6667, 0.4275], ["Si", 0.8333, 0.0, 0.4275], ["Si", 0.6667, 0.1667, 0.4275], ["Si", 0.8333, 0.5, 0.4275], ["Si", 0.0, 0.8333, 0.4275], ["Si", 0.0, 0.3333, 0.4275], ["C", 1.0, 0.5, 0.4141], ["C", 0.1667, 0.8333, 0.4141], ["C", 0.0, 0.0, 0.4141], ["C", 0.1667, 0.3333, 0.4141], ["C", 0.3333, 0.6667, 0.4141], ["C", 0.3333, 0.1667, 0.4141], ["C", 0.5, 0.5, 0.4141], ["C", 0.6667, 0.8333, 0.4141], ["C", 0.5, 1.0, 0.4141], ["C", 0.6667, 0.3333, 0.4141], ["C", 0.8333, 0.6667, 0.4141], ["C", 0.8333, 0.1667, 0.4141], ["Si", 1.0, 0.5, 0.3733], ["Si", 0.1667, 0.8333, 0.3733], ["Si", 0.0, 0.0, 0.3733], ["Si", 0.1667, 0.3333, 0.3733], ["Si", 0.3333, 0.6667, 0.3733], ["Si", 0.3333, 0.1667, 0.3733], ["Si", 0.5, 0.5, 0.3733], ["Si", 0.6667, 0.8333, 0.3733], ["Si", 0.5, 1.0, 0.3733], ["Si", 0.6667, 0.3333, 0.3733], ["Si", 0.8333, 0.6667, 0.3733], ["Si", 0.8333, 0.1667, 0.3733], ["C", 0.1667, 0.6667, 0.3597], ["C", 0.3333, 0.0, 0.3597], ["C", 0.1667, 0.1667, 0.3597], ["C", 0.3333, 0.5, 0.3597], ["C", 0.5, 0.8333, 0.3597], ["C", 0.5, 0.3333, 0.3597], ["C", 0.6667, 0.6667, 0.3597], ["C", 0.8333, 0.0, 0.3597], ["C", 0.6667, 0.1667, 0.3597], ["C", 0.8333, 0.5, 0.3597], ["C", 0.0, 0.8333, 0.3597], ["C", 0.0, 0.3333, 0.3597], ["H", 0.1667, 0.6667, 0.3367], ["H", 0.3333, 0.0, 0.3367], ["H", 0.1667, 0.1667, 0.3367], ["H", 0.3333, 0.5, 0.3367], ["H", 0.5, 0.8333, 0.3367], ["H", 0.5, 0.3333, 0.3367], ["H", 0.6667, 0.6667, 0.3367], ["H", 0.8333, 0.0, 0.3367], ["H", 0.6667, 0.1667, 0.3367], ["H", 0.8333, 0.5, 0.3367], ["H", 0.0, 0.8333, 0.3367], ["H", 0.0, 0.3333, 0.3367], ["Si", 1.0, 0.4979, 0.999], ["Si", 0.1725, 0.8377, 0.0015], ["Si", 0.9986, 0.9952, 0.9999], ["Si", 0.1691, 0.3339, 0.0002], ["Si", 0.3279, 0.6604, 0.0], ["Si", 0.3354, 0.1671, 0.9997], ["Si", 0.4986, 0.5, 0.0013], ["Si", 0.6693, 0.8303, 0.9989], ["Si", 0.505, 0.0032, 0.0005], ["Si", 0.67, 0.3342, 0.0007], ["Si", 0.835, 0.6637, 0.9987], ["Si", 0.8358, 0.163, 0.9994], ["C", 0.1656, 0.6655, 0.0133], ["C", 0.3392, 0.004, 0.0141], ["C", 0.1674, 0.1652, 0.0126], ["C", 0.3323, 0.4991, 0.0144], ["C", 0.4992, 0.8309, 0.0118], ["C", 0.5008, 0.3326, 0.0135], ["C", 0.6692, 0.6655, 0.0132], ["C", 0.8336, 0.9971, 0.0133], ["C", 0.6708, 0.1671, 0.0136], ["C", 0.8359, 0.4997, 0.0135], ["C", 0.0007, 0.8311, 0.0133], ["C", 0.0014, 0.3323, 0.0129], ["Si", 0.1659, 0.6659, 0.0541], ["Si", 0.3348, 0.0013, 0.0545], ["Si", 0.1668, 0.1664, 0.0539], ["Si", 0.3328, 0.4999, 0.0546], ["Si", 0.4996, 0.8327, 0.0536], ["Si", 0.4999, 0.3328, 0.0542], ["Si", 0.6678, 0.6668, 0.0539], ["Si", 0.8332, 0.9993, 0.0539], ["Si", 0.6676, 0.1668, 0.0542], ["Si", 0.8341, 0.5003, 0.054], ["Si", 0.9993, 0.8324, 0.054], ["Si", 0.0, 0.3332, 0.0538], ["C", 0.1667, 0.5, 0.0677], ["C", 0.3333, 0.8333, 0.0677], ["C", 0.1667, 1.0, 0.0677], ["C", 0.3333, 0.3333, 0.0677], ["C", 0.5, 0.6667, 0.0677], ["C", 0.5, 0.1667, 0.0677], ["C", 0.6667, 0.5, 0.0677], ["C", 0.8333, 0.8333, 0.0677], ["C", 0.6667, 1.0, 0.0677], ["C", 0.8333, 0.3333, 0.0677], ["C", 0.0, 0.6667, 0.0677], ["C", 0.0, 0.1667, 0.0677], ["Si", 0.1667, 0.5, 0.1085], ["Si", 0.3333, 0.8333, 0.1085], ["Si", 0.1667, 1.0, 0.1085], ["Si", 0.3333, 0.3333, 0.1085], ["Si", 0.5, 0.6667, 0.1085], ["Si", 0.5, 0.1667, 0.1085], ["Si", 0.6667, 0.5, 0.1085], ["Si", 0.8333, 0.8333, 0.1085], ["Si", 0.6667, 1.0, 0.1085], ["Si", 0.8333, 0.3333, 0.1085], ["Si", 0.0, 0.6667, 0.1085], ["Si", 0.0, 0.1667, 0.1085], ["C", 0.1667, 0.6667, 0.122], ["C", 0.3333, 0.0, 0.122], ["C", 0.1667, 0.1667, 0.122], ["C", 0.3333, 0.5, 0.122], ["C", 0.5, 0.8333, 0.122], ["C", 0.5, 0.3333, 0.122], ["C", 0.6667, 0.6667, 0.122], ["C", 0.8333, 0.0, 0.122], ["C", 0.6667, 0.1667, 0.122], ["C", 0.8333, 0.5, 0.122], ["C", 0.0, 0.8333, 0.122], ["C", 0.0, 0.3333, 0.122], ["Si", 0.1667, 0.6667, 0.1627], ["Si", 0.3333, 0.0, 0.1627], ["Si", 0.1667, 0.1667, 0.1627], ["Si", 0.3333, 0.5, 0.1627], ["Si", 0.5, 0.8333, 0.1627], ["Si", 0.5, 0.3333, 0.1627], ["Si", 0.6667, 0.6667, 0.1627], ["Si", 0.8333, 0.0, 0.1627], ["Si", 0.6667, 0.1667, 0.1627], ["Si", 0.8333, 0.5, 0.1627], ["Si", 0.0, 0.8333, 0.1627], ["Si", 0.0, 0.3333, 0.1627], ["C", 1.0, 0.5, 0.1761], ["C", 0.1667, 0.8333, 0.1761], ["C", 0.0, 0.0, 0.1761], ["C", 0.1667, 0.3333, 0.1761], ["C", 0.3333, 0.6667, 0.1761], ["C", 0.3333, 0.1667, 0.1761], ["C", 0.5, 0.5, 0.1761], ["C", 0.6667, 0.8333, 0.1761], ["C", 0.5, 1.0, 0.1761], ["C", 0.6667, 0.3333, 0.1761], ["C", 0.8333, 0.6667, 0.1761], ["C", 0.8333, 0.1667, 0.1761], ["Si", 1.0, 0.5, 0.2169], ["Si", 0.1667, 0.8333, 0.2169], ["Si", 0.0, 0.0, 0.2169], ["Si", 0.1667, 0.3333, 0.2169], ["Si", 0.3333, 0.6667, 0.2169], ["Si", 0.3333, 0.1667, 0.2169], ["Si", 0.5, 0.5, 0.2169], ["Si", 0.6667, 0.8333, 0.2169], ["Si", 0.5, 1.0, 0.2169], ["Si", 0.6667, 0.3333, 0.2169], ["Si", 0.8333, 0.6667, 0.2169], ["Si", 0.8333, 0.1667, 0.2169], ["C", 0.1667, 0.6667, 0.2305], ["C", 0.3333, 0.0, 0.2305], ["C", 0.1667, 0.1667, 0.2305], ["C", 0.3333, 0.5, 0.2305], ["C", 0.5, 0.8333, 0.2305], ["C", 0.5, 0.3333, 0.2305], ["C", 0.6667, 0.6667, 0.2305], ["C", 0.8333, 0.0, 0.2305], ["C", 0.6667, 0.1667, 0.2305], ["C", 0.8333, 0.5, 0.2305], ["C", 0.0, 0.8333, 0.2305], ["C", 0.0, 0.3333, 0.2305], ["H", 0.1667, 0.6667, 0.2535], ["H", 0.3333, 0.0, 0.2535], ["H", 0.1667, 0.1667, 0.2535], ["H", 0.3333, 0.5, 0.2535], ["H", 0.5, 0.8333, 0.2535], ["H", 0.5, 0.3333, 0.2535], ["H", 0.6667, 0.6667, 0.2535], ["H", 0.8333, 0.0, 0.2535], ["H", 0.6667, 0.1667, 0.2535], ["H", 0.8333, 0.5, 0.2535], ["H", 0.0, 0.8333, 0.2535], ["H", 0.0, 0.3333, 0.2535], ["O", 0.9115, 0.8876, 0.7873], ["O", 0.8473, 0.8552, 0.6779], ["La", 0.1365, 0.6555, 0.7248], ["N", 0.5534, 0.2399, 0.9146], ["La", 0.5777, 0.0742, 0.7981], ["O", 0.3132, 0.6354, 0.8511], ["O", 0.8364, 0.6527, 0.9631], ["O", 0.9982, 0.8118, 0.892], ["O", 0.3062, 0.836, 0.6919], ["O", 0.6791, 0.3406, 0.6266], ["N", 0.0709, 0.4159, 0.8124], ["O", 0.0619, 0.1756, 0.8517], ["O", 0.2744, 0.055, 0.8548], ["O", 0.1284, 0.4761, 0.6951], ["La", 0.8612, 0.3612, 0.6603], ["N", 0.687, 0.54, 0.6832], ["O", 0.5454, 0.7111, 0.6759], ["O", 0.4003, 0.3669, 0.8481], ["La", 0.3056, 0.5386, 0.6555], ["O", 0.8239, 0.6725, 0.6268], ["La", 0.49, 0.3067, 0.6585], ["O", 0.3027, 0.3426, 0.6814], ["N", 0.7397, 0.9826, 0.8146], ["La", 0.6366, 0.9695, 0.6592], ["O", 0.0119, 0.9803, 0.6236], ["O", 0.1949, 0.8592, 0.9671], ["La", 0.0594, 0.1291, 0.6594], ["O", 0.2065, 0.0394, 0.6811], ["O", 0.7186, 0.9239, 0.7324], ["O", 0.5691, 0.0626, 0.852], ["Ti", 0.4354, 0.0954, 0.9385], ["La", 0.7621, 0.1684, 0.7281], ["O", 0.3812, 0.5385, 0.9135], ["O", 0.4857, 0.4983, 0.9667], ["Ti", 0.7449, 0.819, 0.8091], ["O", 0.866, 0.1643, 0.683], ["La", 0.498, 0.8132, 0.9354], ["O", 0.3198, 0.7019, 0.6237], ["O", 0.9996, 0.9903, 0.9646], ["O", 0.7529, 0.6612, 0.7401], ["La", 0.9858, 0.1701, 0.794], ["La", 0.6055, 0.2915, 0.863], ["O", 0.4999, 0.5048, 0.6278], ["La", 0.5572, 0.6989, 0.7246], ["La", 0.1336, 0.8779, 0.7943], ["O", 0.5018, 0.389, 0.7381], ["La", 0.8893, 0.4609, 0.7931], ["O", 0.3396, 0.9321, 0.9157], ["O", 0.5699, 0.8424, 0.8873], ["O", 0.7147, 0.553, 0.8816], ["O", 0.5166, 0.0161, 0.9643], ["La", 0.9371, 0.914, 0.7287], ["O", 0.0137, 0.5137, 0.626], ["La", 0.2878, 0.6314, 0.7985], ["O", 0.0778, 0.312, 0.9138], ["Ti", 0.2376, 0.189, 0.8417], ["N", 0.4826, 0.004, 0.6294], ["Ti", 0.719, 0.6993, 0.6576], ["Ti", 0.6974, 0.4896, 0.7211], ["O", 0.001, 0.4953, 0.9631], ["O", 0.6025, 0.2013, 0.6909], ["O", 0.7777, 0.7998, 0.8491], ["O", 0.6727, 0.8263, 0.626], ["O", 0.3353, 0.1655, 0.963], ["O", 0.3347, 0.8676, 0.8123], ["O", 0.1466, 0.585, 0.9098], ["La", 0.2474, 0.901, 0.6466], ["O", 0.0299, 0.1607, 0.7431], ["O", 0.3165, 0.5917, 0.7467], ["O", 0.1593, 0.3287, 0.626], ["O", 0.104, 0.6604, 0.7752], ["O", 0.3083, 0.6408, 0.9641], ["La", 0.085, 0.4177, 0.8638], ["O", 0.962, 0.6692, 0.8347], ["La", 0.8315, 0.3023, 0.9322], ["Ti", 0.8762, 0.708, 0.8641], ["O", 0.1771, 0.3388, 0.9644], ["O", 0.8292, 0.1636, 0.6266], ["O", 0.8326, 0.2862, 0.8783], ["O", 0.8505, 0.4547, 0.7284], ["La", 0.5093, 0.6181, 0.8646], ["O", 0.3135, 0.1511, 0.6253], ["O", 0.6734, 0.3372, 0.9655], ["O", 0.6668, 0.8248, 0.9639], ["N", 0.6293, 0.3269, 0.8101], ["La", 0.1297, 0.1453, 0.9335], ["O", 0.558, 0.6487, 0.8058], ["O", 0.2363, 0.1753, 0.802], ["O", 0.8384, 0.1582, 0.9641], ["La", 0.3691, 0.057, 0.7179], ["La", 0.7668, 0.0368, 0.8641], ["La", 0.4854, 0.3954, 0.7913], ["O", 0.5244, 0.0511, 0.7501], ["La", 0.624, 0.4899, 0.9351], ["O", 0.1481, 0.9049, 0.7445], ["Ti", 0.2137, 0.489, 0.9332], ["La", 0.0582, 0.7229, 0.9335], ["O", 0.8165, 0.2297, 0.7767], ["La", 0.2263, 0.3597, 0.7245], ["La", 0.3456, 0.8741, 0.8649]]}, "definitions": "The barrier for holes is the channel's valence edge less the insulator's, and that for electrons is the insulator's conduction edge less the channel's. By our own rule, the glass's valence edge passes over one filled level for every 20 anions, which in oxides usually puts it 0.2 to 0.7 eV under the highest, and with nitrogen can put it further. Its conduction edge passes over up to as many empty levels that are spread over fewer than ten atoms.", "run_times": ["r²SCAN and HSE06 on the channel's crystal (8 atoms): 8 s on 16 vCPUs (Intel Xeon).", "melt, quench and vibrations of the glass with PET-MAD, 6 runs (101 atoms): 1,390 to 2,125 s each on 4 vCPUs (AMD EPYC).", "r²SCAN relaxation of the glass in the DFT code, 6 runs (101 atoms): 418 to 1,112 s each on 16 vCPUs (AMD EPYC, Intel Xeon).", "levels of the glass in the DFT code, once with HSE06 and twice with dielectric-dependent PBE0, 6 runs (101 atoms): 565 to 717 s each on 16 vCPUs (Intel Xeon).", "melt and quench of the insulator on the channel with PET-MAD, 10 runs (268 atoms): 666 to 2,121 s each on 16 vCPUs (AMD EPYC, Intel Xeon).", "r²SCAN relaxation of the stack in the DFT code, 10 runs (364 atoms): 307 to 1,078 s each on 16 vCPUs (Intel Xeon)."]}